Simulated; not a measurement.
{"formula": "Au2CdAt4", "space_group": "I-42m", "property": "refractive index and optical absorption", "method": {"name": "r²SCAN+rVV10 by independent particles, moved to HSE06's gap, without excitons, local fields, phonons or spin–orbit coupling", "program": "dft", "known_error": "In our test on PbTe, whose gap spin–orbit coupling nearly closes, this method falsely made it a solar cell of 28% efficiency."}, "notes": ["The onsets share the error of HSE06's gap. We have no test against measurement on compounds of Po or At, and in our tests on 56 of Tl, Pb or Bi, HSE06 without spin–orbit coupling missed the measured gap by 0.5 eV on average, and was usually too wide.", "The remaining notes are on the crystal's structure and ground state.", "Nearly all the compounds of At from which the hull is built are copies of like elements' compounds, so a missing competing phase is likelier than usual.", "Spin–orbit coupling, left out unless a result names it, is strong in At. In our r²SCAN tests it raised four astatides' formation energies by 0.2 eV per At atom, lowered KAtF₄'s by as much, and narrowed the astatides' gaps by up to 0.9 eV.", "With spin–orbit coupling a gap in r²SCAN+rVV10 is usually too narrow, so it needn't be nearer the real one than the gap without."], "caution": "Some of these results are doubtful; see the notes after them.", "values": {"refractive_index_at_long_wavelengths": 2.78, "electronic_permittivity": 7.7, "refractive_index_at_589_nm": 2.89, "refractive_index_at_589_nm_by_polarisation": {"across c": 2.89, "along c": 2.87}, "birefringence_at_long_wavelengths": 0.118, "birefringence_at_589_nm": 0.019, "abbe_number": null, "onset_of_direct_absorption_at_1_per_μm_eV": 0.9, "onset_above_band_gap_eV": 0.03, "onset_of_direct_absorption_at_10_per_μm_eV": 2.37, "direct_absorption_at_589_nm_per_μm": 8.2, "efficiency_of_an_ideal_solar_cell_0.5_μm_thick_by_direct_absorption_percent": 27.3}, "structure": {"cell": {"a": 6.533, "c": 12.466}, "sites": [["Au", "4d", 0, 0.5, 0.25], ["Cd", "2a", 0, 0, 0], ["At", "8i", 0.2269, 0.2269, 0.3841]], "relaxed_in": "r²SCAN+rVV10", "starting_structure": "a guess, made by putting other elements into a known structure and scaling its cell"}, "ground_state": {"method": "r²SCAN+rVV10", "program": "dft", "energy_above_hull_meV_per_atom": 151, "magnetic_order": "none"}, "notes_on_the_results": {"notes": ["Spin–orbit coupling takes much of HSE06's gap, so this spectrum, which lacks it, may be far from the real one.", "Every transition is moved up by 0.53 eV, which makes the least direct gap 0.87 eV, as in HSE06. That is also its band gap.", "The transition across r²SCAN+rVV10's least direct gap, at Γ, is allowed: its Kane energy 2|p|²/m is 4.63 eV, as a mean over polarisations (6.9 across c and 0.00 along c). That is summed over the 2 transitions within about 0.03 eV of the lowest.", "Some polarisation reaches 1 per μm at 0.88 eV, and at 1.09 eV all of them do, a spread of 0.21 eV. By axis, it is first reached at 0.88 eV across c and 1.09 eV along c.", "Up to 8 eV, the mean ε₂, smoothed by 0.1 eV, has peaks of 6.7 at 2.9 eV, 6.5 at 5.6 eV and 8.9 at 6.7 eV.", "Light of 589 nm lies above the direct gap, so the index there is the real part of a complex one, which we haven't tested and which can change fast with the wavelength. The mean index rises by 0.2964 from 656 to 486 nm, for an Abbe number of 6.4, which doesn't count, since the crystal absorbs at or near those wavelengths.", "Sunlight (AM1.5G) offers 52.1 mA/cm² above the band gap of 0.87 eV, of which a film 500 nm thick on a mirror, with no reflection at its front, absorbs 50.9. With only the radiative loss of a perfect absorber with that gap, a film's efficiency would be 27.3%. That is as uncertain as the absorption near the edge.", "The shift exceeds the gap that it corrects, so the strength of the absorption near the edge is uncertain. If p, d or f levels of Au and At form a band edge, spin–orbit coupling mixes them, which can shrink the spread between polarisations.", "Spin–orbit coupling, which is left out, leaves little or no band gap, and may move the onsets too. The absorption at 589 nm could then be much stronger. A solar cell's efficiency could be far from this one.", "The remaining notes are on the crystal's structure and ground state.", "In r²SCAN+rVV10, a gap as narrow as this crystal's is often half the real one, or less."]}, "run_times": {"this_property": ["HSE06 single point with band energies (7 atoms, 75 k-points, bands at 2 k-points): 45 s on 16 vCPUs (Intel Xeon).", "r²SCAN+rVV10 single point with independent-particle optics, 2 runs (7 atoms, 147 k-points): 71 s (1 k-point for the optics, 11 empty bands) and 9.7 min (46 empty bands, k·p interpolation between the k-points) on 4 vCPUs (Intel Xeon).", "Together these used 55 vCPU-minutes."]}}